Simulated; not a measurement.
{"formula": "MnCrV4O12", "space_group": "P1", "property": "band gap", "method": {"name": "HSE06, without phonons or spin–orbit coupling", "program": "dft", "known_error": "In our tests on 44 magnetic insulators of 3d metals, HSE06 missed the measured gap, mostly an edge of absorption, by 0.7 eV on average, and was usually too wide."}, "notes": ["Whether the gap is direct is judged in the zone of the magnetic cell, which is twice as large as the crystal's primitive cell and folds its bands.", "HSE06 can hold up moments and open a false gap in a compound that is really a metal, as many with one d electron or a mixed valence are.", "The remaining notes are on the crystal's structure and ground state.", "r²SCAN+U can choose the wrong magnetic order, or give one to a crystal that really has none.", "With a U, an order of the d orbitals can distort a crystal far more than it really does."], "caution": "The crystal's structure or ground state is in some doubt; see the notes after the results.", "values": {"band_gap_eV": 1.46, "gap_type": "indirect", "least_direct_gap_eV": 1.52, "sizes_of_the_largest_moments_within_atomic_spheres_μB": {"Mn": 4.06, "Cr": 2.45, "V": 0.72}}, "structure": {"cell": {"a": 5.746, "b": 6.678, "c": 6.763, "alpha": 83.78, "beta": 75.41, "gamma": 74.63}, "sites": [["Mn", "1a", 0, 0, 0], ["Cr", "1a", 0.496, 0.8293, 0.1708], ["V", "1a", 0.4803, 0.3041, 0.2961], ["V", "1a", 0.4895, 0.7136, 0.6928], ["V", "1a", 0.9824, 0.5261, 0.8861], ["V", "1a", 0.9934, 0.1184, 0.4721], ["O", "1a", 0.1262, 0.9465, 0.2836], ["O", "1a", 0.1848, 0.2931, 0.4412], ["O", "1a", 0.2741, 0.5454, 0.7493], ["O", "1a", 0.3955, 0.8718, 0.9062], ["O", "1a", 0.4633, 0.5416, 0.1888], ["O", "1a", 0.537, 0.823, 0.4516], ["O", "1a", 0.5754, 0.1137, 0.1258], ["O", "1a", 0.6876, 0.2509, 0.4582], ["O", "1a", 0.7888, 0.5445, 0.7243], ["O", "1a", 0.854, 0.7321, 0.05], ["O", "1a", 0.9905, 0.9956, 0.6956], ["O", "1a", 0.9994, 0.3006, 0.0223]], "relaxed_in": "r²SCAN+U (U = 1.7 eV on Mn, 1 eV on Cr and 1 eV on V)", "starting_structure": "a calculated one from the Alexandria database"}, "ground_state": {"method": "r²SCAN+U", "program": "dft", "energy_above_hull_meV_per_atom": 46, "band_gap_eV": 0.26, "magnetic_order": "antiferromagnetic"}, "notes_on_the_results": {"notes": ["The remaining notes are on the crystal's structure and ground state.", "The crystal's relaxation began in space group C2 with 18 atoms in the primitive cell, and didn't keep that symmetry.", "Against the structure on which the magnetic orders were first compared, the lowest one's relaxation strains the crystal by up to 1.3% and shifts atoms by up to 0.09 Å."]}, "run_times": {"this_property": ["HSE06 single point with band energies, 2 runs (36 atoms, 18 k-points, spin-polarised): 6.7 min (bands at 14 k-points) and 6.7 min (bands at 7 k-points) on 16 vCPUs (AMD EPYC)."]}}